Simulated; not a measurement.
{"formula": "SmNbO4", "space_group": "C2/c", "property": "the electronic and static permittivities, Born charges and optical vibrations at Γ", "method": {"name": "the dielectric response, starting from the crystal as relaxed in r²SCAN", "program": "our DFT code", "run_in": "r²SCAN", "as_run": ["Our DFT code calculated the response to a field and the vibrations at Γ by perturbation theory in r²SCAN, for the relaxed crystal."], "by_quantity": ["birefringence: r²SCAN, of the electrons alone, at long wavelengths; in size", "refractive index: r²SCAN, of the electrons alone, at long wavelengths"], "in_general": "Perturbation theory gives the electronic permittivity and, except in most magnets, the Born charges. Where it can't take the ground state's functional, another stands in. Harmonic vibrations give the ions' part. Against measurements, r²SCAN's electronic permittivity was typically 5% off (HSE06's 2%), at worst 31% high or 66% low, and the top frequency 3%. Across 120 crystals, r²SCAN's static permittivity was typically 4% off below 20, and 21% above. Our DFT code gives the electrons' response and force constants. A repeat uses VASP. Our own scripts take slopes where runs give only forces or Berry phases, impose symmetry and sum rules, find the modes, and apply Gonze and Lee's formulas.", "caveats": ["Our PAW files hold the 4f electrons of Sm in the core, as those of a trivalent ion, so its 4f moments and levels are left out unless a method treats that shell by name."]}, "notes": ["Our DFT code calculated the response to a field and the vibrations at Γ by perturbation theory in r²SCAN, for the relaxed crystal."], "values": {"electronic_permittivity": 4.45, "static_permittivity": 20.0, "refractive_index": 2.11, "birefringence": 0.109, "lowest_optical_vibration_at_Γ_in_cm⁻¹": 117, "highest_vibration_at_Γ_without_the_longitudinal_shift_in_cm⁻¹": 810, "highest_vibration_at_Γ_with_the_longitudinal_shift_in_cm⁻¹": 839}, "structure": {"cell": {"a": 7.204, "b": 11.203, "c": 5.151, "beta": 131.66}, "sites": [["Sm", "4e", 0, 0.1285, 0.25], ["Nb", "4e", 0, 0.6075, 0.25], ["O", "8f", 0.1553, 0.2916, 0.6604], ["O", "8f", 0.2437, 0.4671, 0.1927]], "relaxed_in": "r²SCAN", "starting_structure": "a calculated one from the Materials Project"}, "notes_on_the_results": {"notes": ["Electronic permittivity ε∞, with the ions held: 4.26 along b, and from 4.38 to 4.72 in the plane of a and c, with a mean of 4.45. Well below the gap and above the vibrations, the mean gives a refractive index of 2.110, and the birefringence is 0.109.", "Born charges in e, as means over directions: Sm +4.37, Nb +5.38 (principal values +4.76, +5.12 and +6.27), O1 −2.42 (principal values −4.11, −1.90 and −1.27), O2 −2.45 (principal values −3.78, −1.83 and −1.75).", "Static permittivity, with the ions free and the cell held: 12.7 along b, and from 14.8 to 32.6 in the plane of a and c, with a mean of 20.0. Of the 15.6 that the ions add to the mean, 7.19 comes from the vibration at 125 cm⁻¹ (kinetic energy 85% O and 11% Nb), 1.60 from that at 235 cm⁻¹ (90% O) and 1.57 from that at 170 cm⁻¹ (85% O and 15% Sm). The polar vibrations' mean frequency, weighted by what each adds and taken over inverse squares, is 161 cm⁻¹.", "Optical vibrations at Γ, without the longitudinal shift, run from 117 to 810 cm⁻¹, and number 33. The lowest one's kinetic energy is 49% Nb, 32% Sm and 19% O, and the highest one's 96% O. With the field that a long polar wave brings, the highest frequency in any direction is 839 cm⁻¹, and that vibration's kinetic energy is 81% O and 19% Nb."]}, "run_times": {"this_calculation": ["Our DFT code, r²SCAN DFPT Γ-point phonons, permittivity and Born charges with their ground state (12 atoms, 60 k-points, 72-point k-mesh for the field's response in a reduced basis): 1.7 min on 16 vCPUs (AMD EPYC)."]}}